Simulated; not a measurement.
{"formula": "Ru2BrCl5", "space_group": "Pmmn", "property": "magnetic ground state among collinear orders", "method": {"name": "r²SCAN+rVV10", "program": "dft", "known_error": "On oxides and halides that come out as metals without a U in our tests, it told rightly whether a magnet has a net moment or is an antiferromagnet in 25 of 44, and gave moments to 32 of 38 that have no magnetic order. Its competing phases and elements may have used any of our builds. Put on one zero, their energies agreed within 0.13 meV per atom in nine of ten, but about one magnetic run in fifty ended in another state."}, "notes": ["The moments are spins alone, and a site's is that within a sphere whose radius is about 0.4 of its atom's shortest bond.", "Without a U, r²SCAN+rVV10 can turn an insulating oxide or halide with moments into a metal.", "r²SCAN+rVV10 can give a metal moments that are too large, or that the real one lacks, and can choose the wrong order."], "caution": "Some of these results are doubtful; see the notes after them.", "structure": {"origin_choice": 2, "cell": {"a": 5.642, "b": 10.529, "c": 6.182}, "sites": [["Ru", "4f", 0.5, 0.25, 0.2486], ["Br", "2a", 0.25, 0.25, 0.9193], ["Cl", "2b", 0.25, 0.75, 0.4436], ["Cl", "4e", 0.25, 0.094, 0.3991], ["Cl", "4e", 0.25, 0.5942, 0.9012]], "relaxed_in": "r²SCAN+rVV10", "starting_structure": "a calculated one, made by putting other elements into a structure from the Materials Project or the Crystallography Open Database and relaxing it with the learned potential PET-OMat"}, "values": {"magnetic_order": "ferromagnetic", "kind_of_order_is_decided_in_this_method": false, "net_moment_μB_per_formula_unit": 0.72, "magnetisation_T": 0.046, "site_moments_μB": {"Ru": 0.22, "Br": 0.04}, "spin_polarisation_at_fermi_level_percent": -61, "list_of_orders": [{"order": "parallel spins", "energy_meV_per_magnetic_atom": 0}, {"order": "spins opposed in half of the Ru–Ru pairs at 6.10 Å", "energy_meV_per_magnetic_atom": 1.2}, {"order": "spins opposed in all of the Ru–Ru pairs at 6.10 Å", "energy_meV_per_magnetic_atom": 6.1}, {"order": "no moments", "energy_meV_per_magnetic_atom": 9.2}]}, "ground_state": {"method": "r²SCAN+rVV10", "program": "dft", "energy_above_hull_meV_per_atom": 9}, "notes_on_the_results": {"notes": ["By their coarse meshes of k-points, the list's energies can be several meV off.", "The polarisation is averaged over about 0.1 eV, and is negative since it favours the minority spin.", "The magnetic order is undecided, since the lowest states are too close to rank with confidence. One of them has opposed spins and no net moment, and the values are for another.", "No state is clearly lower than this one, of those found from 23 collinear starts. The list's distances and energies, per Ru, are from rougher runs with fewer k-points, on the structure relaxed from parallel spins. An order that turns over less often, as with two layers up and two down, or unevenly, as with one spin in four, lies closer to parallel spins, at +2.2 meV per Ru with the full k-points, but isn't counted as the best other state. One rougher run, whose opposed spins are slight within the atomic spheres, ended 3.1 meV per Ru above parallel spins, and isn't counted among the other states. So parallel spins may lead by less or not at all."]}}